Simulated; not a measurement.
{"formula": "BaLaAuTe3", "space_group": "Cmcm", "property": "relaxed structure and formation energy", "method": {"name": "r²SCAN+rVV10", "program": "dft"}, "notes": ["The values with spin–orbit coupling rest on a further run, with no atom moved. All the others leave it out.", "The hull is built from a list of measured and predicted phases of these elements, in the same method. Most of those were relaxed by a learned potential and then loosely by DFT, which in a few left the potential's cell as it was.", "In our tests the cohesive energies of 22 transition metals missed by 0.4 eV per atom on average, and a compound carries its elements' errors in proportion.", "A label such as Te1 counts that element's sites, in the structure's order.", "The formation energy is relative to bcc Ba, double hcp La, fcc Au and trigonal Te.", "Without spin–orbit coupling, a narrow gap in r²SCAN+rVV10 of a compound of Sb, Te, Hg or Tl can be too wide as well as too narrow.", "With spin–orbit coupling a gap in r²SCAN+rVV10 is usually too narrow, so it needn't be nearer the real one than the gap without."], "caution": "Some of these results are doubtful; see the notes after them.", "structure": {"cell": {"a": 4.558, "b": 15.025, "c": 11.762}, "sites": [["Ba", "4c", 0, 0.2461, 0.25], ["La", "4a", 0, 0, 0], ["Au", "4c", 0, 0.5333, 0.25], ["Te", "4c", 0, 0.92, 0.25], ["Te", "8f", 0, 0.3553, 0.5614]], "relaxed_in": "r²SCAN+rVV10", "before_relaxation": {"source": "a calculated one from the Alexandria database", "space_group": "Cmcm", "cell": {"a": 4.596, "b": 15.244, "c": 11.864}, "sites": [["Ba", "4c", 0, 0.2447, 0.25], ["La", "4a", 0, 0, 0], ["Au", "4c", 0, 0.5324, 0.25], ["Te", "4c", 0, 0.9197, 0.25], ["Te", "8f", 0, 0.3569, 0.561]]}}, "values": {"formation_energy_eV_per_atom": -1.528, "energy_above_hull_meV_per_atom": 0, "cohesive_energy_eV_per_atom": 4.49, "band_gap_eV": 1.11, "gap_is_direct": false, "least_direct_gap_eV": 1.38, "density_g_per_cm3": 7.06, "volume_Å3_per_atom": 33.57, "magnetic_order": "none", "formation_energy_with_spin_orbit_eV_per_atom": -1.519, "band_gap_with_spin_orbit_eV": 0.96, "least_direct_gap_with_spin_orbit_eV": 1.22, "dimensions_of_bonding": 3, "is_polar": false, "nearest_neighbours_Å": {"Au–Te": 2.78, "La–Te": 3.18, "Ba–Te": 3.47}, "neighbours": {"Ba": "8 Te (2 at 3.47, 4 at 3.53 and 2 at 4.01 Å) and 2 Au at 3.93 Å", "La": "6 Te (2 at 3.18 and 4 at 3.23 Å) and 4 Au at 3.75 Å [LaTe₆ octahedron]", "Au": "4 Te (2 at 2.78 and 2 at 2.85 Å) and 4 La at 3.75 Å [AuTe₄ tetrahedron]", "Te1": "2 Au at 2.85 Å (106° apart), 2 La at 3.18 Å and 2 Ba at 3.47 Å", "Te2": "1 Au at 2.78 Å, 2 La at 3.23 Å and 3 Ba (2 at 3.53 and 1 at 4.01 Å)"}, "lowest_mixture_of_other_formulas": [{"formula": "LaTe2", "space_group": "P4bm", "share_of_atoms": 0.5, "formation_energy_eV_per_atom": -1.642, "structure_is_from": "the Materials Project"}, {"formula": "BaTe", "space_group": "Fm-3m", "share_of_atoms": 0.333, "formation_energy_eV_per_atom": -2.114, "structure_is_from": "the Materials Project"}, {"formula": "Au", "share_of_atoms": 0.167}], "energy_above_that_mixture_meV_per_atom": -2}, "notes_on_the_results": {"notes": ["A learned potential took the relaxation's first steps, and DFT finished it. Its relaxation looked for no distortion of lower symmetry, except any that an order of spins or orbitals brings. A separate calculation of its harmonic phonons, in the same method, gave an imaginary mode. That may mean that the crystal would distort at 0 K. These values are for the structure as given.", "Through its 8 Te, Ba shares faces with 2 Ba, edges with 4 Ba, 6 La and 3 Au, and corners with 4 La and 4 Au. Through its 6 Te, La shares edges with 6 Ba, 2 La and 4 Au, and corners with 4 Ba and 2 La (La–Te–La 136°). Through its 4 Te, Au shares edges with 3 Ba and 4 La, and corners with 4 Ba and 2 Au (Au–Te–Au 106°).", "Another structure of this formula, one from OQMD in space group Pnma, is level with the crystal, and has nearly the same volume.", "No moments survive from a start with parallel spins.", "The band gap is indirect, from Γ to a point near k = (0, 0.82, 0). The least direct gap lies at a point near k = (0, 0.42, 0). Here k is in the reciprocal axes of the conventional cell."], "on_the_method": {"known_error": "On compounds with a large volume per atom in our tests, it missed measured formation enthalpies by 0.06 eV per atom and volumes by 1.7% on average. Its competing phases and elements may have used any of our builds. Put on one zero, their energies agreed within 0.13 meV per atom in nine of ten, but about one magnetic run in fifty ended in another state."}}, "run_times": {"relaxation_and_ground_state": ["The learned potential PET-MAD, first guess at the structure, which DFT may not use (12 atoms): 11 s on 4 vCPUs (Intel Xeon).", "r²SCAN+rVV10 single point, 3 runs (12 atoms): from 10 s (20 k-points) to 21 s (96 k-points) on 4 vCPUs (AMD EPYC), summing to 52 s.", "r²SCAN+rVV10 relaxation (12 atoms, 24 k-points, 5 steps): 21 s on 4 vCPUs (AMD EPYC).", "r²SCAN+rVV10 single point with band energies (12 atoms, 24 k-points, bands at 49 k-points): 11 s on 16 vCPUs (AMD EPYC).", "r²SCAN+rVV10 single point with band energies, 2 runs (12 atoms, 24 k-points): 13 s (bands at 7 k-points) and 17 s (bands at 15 k-points) on 4 vCPUs (AMD EPYC).", "r²SCAN+rVV10+SOC single point with band energies, 2 runs (12 atoms, 20 k-points): 21 s (bands at 13 k-points) and 25 s (with a search for the band edges over many further k-points) on 16 vCPUs (AMD EPYC).", "Together these used 23 vCPU-minutes."]}}